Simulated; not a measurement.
{"formula": "C5H9N2O4P", "space_group": "P2_1", "property": "refractive index and optical absorption", "method": {"name": "r²SCAN+rVV10 by independent particles, moved to HSE06's gap, without excitons, local fields, phonons or spin–orbit coupling", "program": "dft", "known_error": "In our tests on three crystals of molecules or rare-gas atoms the refractive index was 6 to 9% too high, partly because their relaxed cells are denser than the measured ones."}, "notes": ["Local fields, which are strong in a molecule or a molecular ion, would lower the index most along its bonds, and can halve the birefringence, though they hardly changed a carbonate's.", "The onsets rest on HSE06's gap, which is too narrow in such crystals, and leave out excitons, which lower a real edge and so take back much of that error, or reverse it. In our two tests, that gap lay 0.3 and 0.4 eV above the measured edge of absorption.", "Coordinates of k are in the reciprocal axes of the conventional cell.", "The remaining notes are on the crystal's structure and ground state.", "In a crystal of molecules, the gap in r²SCAN+rVV10 was typically 35 to 45% narrower than by G₀W₀ in our tests."], "values": {"refractive_index_at_long_wavelengths": 1.67, "electronic_permittivity": 2.8, "refractive_index_at_589_nm": 1.71, "refractive_index_at_589_nm_by_polarisation": {"along b": 1.65, "at 10° from a": 1.66, "nearly perpendicular to the ab plane": 1.83}, "birefringence_at_long_wavelengths": 0.162, "birefringence_at_589_nm": 0.176, "abbe_number": 23, "onset_of_direct_absorption_at_1_per_μm_eV": 4.1, "onset_above_band_gap_eV": 0.02, "onset_of_direct_absorption_at_10_per_μm_eV": 4.1, "direct_absorption_at_589_nm_per_μm": 0, "efficiency_of_an_ideal_solar_cell_0.5_μm_thick_by_direct_absorption_percent": 0.0}, "structure": {"cell": {"a": 8.894, "b": 4.492, "c": 9.942, "beta": 101.01}, "sites": [["C", "2a", 0.1254, 0, 0.3743], ["C", "2a", 0.1636, 0.0733, 0.2468], ["C", "2a", 0.2055, 0.1266, 0.492], ["C", "2a", 0.324, 0.3318, 0.4872], ["C", "2a", 0.3574, 0.3981, 0.3621], ["H", "2a", 0.0029, 0.8186, 0.1274], ["H", "2a", 0.0339, 0.842, 0.3754], ["H", "2a", 0.1334, -0.0033, 0.0399], ["H", "2a", 0.1788, 0.0643, 0.5901], ["H", "2a", 0.2155, 0.8378, 0.8119], ["H", "2a", 0.3032, 0.3422, 0.1527], ["H", "2a", 0.3851, 0.4379, 0.5791], ["H", "2a", 0.4456, 0.5525, 0.346], ["H", "2a", 0.4755, 0.6813, 0.1051], ["P", "2a", 0.2987, 0.39, 0.8767], ["O", "2a", 0.1836, 0.136, 0.8682], ["O", "2a", 0.2305, 0.6343, 0.7704], ["O", "2a", 0.3407, 0.5158, 0.0203], ["O", "2a", 0.4453, 0.2848, 0.8232], ["N", "2a", 0.0939, 0.9573, 0.128], ["N", "2a", 0.2785, 0.2711, 0.2468]], "relaxed_in": "r²SCAN+rVV10", "starting_structure": "a measured one from the Crystallography Open Database"}, "ground_state": {"method": "r²SCAN+rVV10", "program": "dft", "energy_above_hull_meV_per_atom": 138, "magnetic_order": "none"}, "notes_on_the_results": {"notes": ["Every transition is moved up by 0.80 eV, which makes the least direct gap 4.10 eV, as in HSE06. That is also its band gap, to within 0.02 eV.", "The transition across r²SCAN+rVV10's least direct gap, at a point near k = (0.04, 0.42, −0.5), is weak: its Kane energy 2|p|²/m is 0.38 eV, as a mean over polarisations. The first transition at that point whose mean Kane energy is 1 eV or more lies 1.50 eV higher. But absorption is strong just above that gap, so the transition across the least direct gap doesn't describe the edge.", "Some polarisation reaches 1 per μm at 4.10 eV, and at 5.38 eV all of them do, a spread of 1.28 eV. The first polarisation lies along b and the last along b, 0° apart. In between, the strongest absorption falls back to 0.01 per μm, at 5.08 eV.", "Up to 11 eV, the mean ε₂, smoothed by 0.1 eV, has 5 peaks, of which the lowest in energy and the most prominent are 1.8 at 4.2 eV, 5.4 at 5.6 eV, 1.7 at 6.5 eV and 1.6 at 7.8 eV."]}, "run_times": {"this_property": ["HSE06 single point with band energies (42 atoms, 18 k-points, bands at 8 k-points): 33 s on 16 vCPUs (AMD EPYC).", "r²SCAN+rVV10 single point with independent-particle optics (42 atoms, 48 k-points, 166 bands, k·p interpolation between the k-points): 34 s on 16 vCPUs (AMD EPYC).", "r²SCAN+rVV10 single point with independent-particle optics (42 atoms, 48 k-points, 1 k-point for the optics, 58 empty bands): 26 s on 16 vCPUs (AMD EPYC).", "Together these used 25 vCPU-minutes."]}}